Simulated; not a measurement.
{"formula": "AgAuZn3", "space_group": "Pnma", "property": "plasma frequency and Fermi velocity", "method": {"name": "r²SCAN", "program": "The DFT code and BoltzTraP2 26.3.1", "known_error": "In our tests on 28 metals, its plasma frequencies missed the measured ones by 13% in the median and were mostly too high, most of all in the magnets Fe and FeSn, at 1.7 and 2.6 times the measured."}, "notes": ["BoltzTraP2 interpolated the bands from 5464 irreducible k-points. The sums over the Fermi surface are at 300 K, without spin–orbit coupling. The plasma frequency is Drude's, unscreened. All electrons are taken to have one mean free path λ, which isn't calculated. Correlations that make electrons heavier are left out."], "values": {"plasma_frequency_eV": 6.6, "rms_fermi_velocity_1e5_m_per_s": 10.4, "resistivity_times_mean_free_path_1e-16_ohm_m2": 12.4, "lowest_plasma_frequency_eV": 6.13, "highest_plasma_frequency_eV": 6.85, "resistivity_times_mean_free_path_along_best_axis_1e-16_ohm_m2": 12.1, "resistivity_times_mean_free_path_along_worst_axis_1e-16_ohm_m2": 12.7}, "structure": {"cell": {"a": 8.911, "b": 2.89, "c": 12.217}, "sites": [["Ag", "4c", 0.1393, 0.25, 0.0306], ["Au", "4c", 0.1134, 0.25, 0.6451], ["Zn", "4c", 0.1183, 0.25, 0.4317], ["Zn", "4c", 0.3729, 0.25, 0.7348], ["Zn", "4c", 0.3782, 0.25, 0.3353]], "relaxed_in": "r²SCAN", "starting_structure": "a calculated one from the Alexandria database"}, "ground_state": {"method": "r²SCAN", "program": "dft", "energy_above_hull_meV_per_atom": 58, "magnetic_order": "none"}, "notes_on_the_results": {"notes": ["The plasma frequency is 6.85 eV along c, 6.81 along a and 6.13 along b, with a root mean square of 6.60. On their own k-mesh, these sums have 0.24 states per eV and atom at the Fermi level.", "The resistivity times λ is 12.1 × 10⁻¹⁶ Ω m² along a, 12.5 along c and 12.7 along b, with a harmonic mean of 12.4."]}, "run_times": {"this_property": ["r²SCAN single point with band energies, 23 runs (20 atoms, 168 k-points): from 29 s (bands at 56 k-points) to 2.0 min (bands at 320 k-points) on 16 vCPUs (Intel Xeon), summing to 28 min.", "BoltzTraP2, band interpolation and Boltzmann transport, 5 runs (20 atoms, 9 bands): from 14 s (56 irreducible k-points) to 39 s (2,064 irreducible k-points) on 4 vCPUs (Intel Xeon), summing to 1.7 min.", "BoltzTraP2, band interpolation and Boltzmann transport (20 atoms, 9 bands, 5,464 irreducible k-points): 1.9 min on 32 vCPUs (AMD EPYC).", "Together these used 8.8 vCPU-hours."]}}